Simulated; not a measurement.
{"formula": "La4Zn3", "space_group": "R-3m", "property": "plasma frequency and Fermi velocity", "method": {"name": "r²SCAN", "program": "The DFT code and BoltzTraP2 26.3.1", "known_error": "In our tests on 28 metals, its plasma frequencies missed the measured ones by 13% in the median and were mostly too high, most of all in the magnets Fe and FeSn, at 1.7 and 2.6 times the measured."}, "notes": ["BoltzTraP2 interpolated the bands from 2128 irreducible k-points. The sums over the Fermi surface are at 300 K, without spin–orbit coupling. The plasma frequency is Drude's, unscreened. All electrons are taken to have one mean free path λ, which isn't calculated. Correlations that make electrons heavier are left out."], "structure": {"cell": {"a": 5.259, "c": 25.366}, "sites": [["La", "6c", 0, 0, 0.1278], ["La", "6c", 0, 0, 0.3797], ["Zn", "3a", 0, 0, 0], ["Zn", "6c", 0, 0, 0.2531]], "relaxed_in": "r²SCAN", "starting_structure": "a calculated one from the Alexandria database"}, "values": {"plasma_frequency_eV": 3.14, "rms_fermi_velocity_1e5_m_per_s": 2.99, "resistivity_times_mean_free_path_1e-16_ohm_m2": 16.5, "lowest_plasma_frequency_eV": 3.09, "highest_plasma_frequency_eV": 3.16, "resistivity_times_mean_free_path_along_best_axis_1e-16_ohm_m2": 15.9, "resistivity_times_mean_free_path_along_worst_axis_1e-16_ohm_m2": 18.0}, "ground_state": {"method": "r²SCAN", "program": "dft", "energy_above_hull_meV_per_atom": 75, "magnetic_order": "none"}, "notes_on_the_results": {"notes": ["The plasma frequency is 3.16 eV in the ab plane and 3.09 along c, with a root mean square of 3.14. On their own k-mesh, these sums have 1.22 states per eV and atom at the Fermi level.", "The resistivity times λ is 15.9 × 10⁻¹⁶ Ω m² in the ab plane and 18.0 along c, with a harmonic mean of 16.5."]}, "run_times": {"this_property": ["r²SCAN single point with band energies (7 atoms, 256 k-points, bands at 48 k-points): 16 s on 4 vCPUs (AMD EPYC).", "r²SCAN single point with band energies, 8 runs (7 atoms, 256 k-points): from 9 s (bands at 320 k-points) to 35 s (bands at 2,128 k-points) on 16 vCPUs (AMD EPYC), summing to 2.0 min.", "BoltzTraP2, band interpolation and Boltzmann transport, 5 runs (7 atoms, 8 bands): from 3 s (48 irreducible k-points) to 32 s (2,128 irreducible k-points) on 4 vCPUs (AMD EPYC), summing to 51 s.", "Together these used 36 vCPU-minutes."]}}